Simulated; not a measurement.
{"formula": "LiTlHgF4", "space_group": "P2_1/m", "property": "relaxed structure and formation energy", "method": {"name": "r²SCAN+rVV10", "program": "our DFT code", "known_error": "On layered crystals in our tests, it missed measured formation enthalpies by 0.08 eV per atom and volumes by 1.9% on average; but in 131 F-rich crystals, r²SCAN+rVV10, mostly without a U, made every volume smaller than the measured one, by 6% on average. Its competing phases and elements may have used any of our builds. Put on one zero, their energies agreed within 0.13 meV per atom in nine of ten, but about one magnetic run in fifty ended in another state."}, "notes": ["A learned potential took the relaxation's first steps, and DFT finished it. No distortion of lower symmetry was looked for, except any that an order of spins or orbitals brings, so the crystal may be unstable against one.", "The values with spin–orbit coupling rest on a further run, with no atom moved. All the others leave it out. In our tests on six compounds, our DFT code and VASP differed by 0.01 eV per atom on average in the coupling's effect on the formation energy.", "The hull is built from a list of measured and predicted phases of these elements, in the same method. Most of those were relaxed by a learned potential and then loosely by DFT, which in a few left the potential's cell as it was.", "Without spin–orbit coupling, which lowers free atoms of Tl, Pb, Bi and Po, the cohesive energy is too high.", "A label such as F1 counts that element's sites, in the structure's order.", "The formation energy is relative to bcc Li, hcp Tl, solid Hg and F₂ molecules.", "Our list of phases has no other structure of this formula, so none was compared.", "Without spin–orbit coupling, the gap in r²SCAN+rVV10 of a halide of Tl or Pb is typically about 10% too narrow."], "structure": {"cell": {"a": 5.391, "b": 5.514, "c": 7.279, "beta": 100.91}, "sites": [["Li", "2e", 0.1508, 0.25, 0.2926], ["Tl", "2e", 0.3237, 0.25, 0.8887], ["Hg", "2e", 0.6981, 0.25, 0.4681], ["F", "2e", 0.1331, 0.25, 0.5463], ["F", "2e", 0.818, 0.25, 0.1876], ["F", "4f", 0.3724, -0.0031, 0.2923]], "relaxed_in": "r²SCAN+rVV10", "before_relaxation": {"source": "a calculated one from the Alexandria database", "space_group": "P2_1/m", "cell": {"a": 5.643, "b": 5.768, "c": 7.599, "beta": 102.32}, "sites": [["Li", "2e", 0.1435, 0.25, 0.3047], ["Tl", "2e", 0.3532, 0.25, 0.8744], ["Hg", "2e", 0.6957, 0.25, 0.4659], ["F", "2e", 0.1172, 0.25, 0.552], ["F", "2e", 0.8128, 0.25, 0.195], ["F", "4f", 0.3663, 0.0016, 0.3036]]}}, "values": {"formation_energy_eV_per_atom": -2.127, "energy_above_hull_meV_per_atom": 62, "cohesive_energy_eV_per_atom": 3.31, "band_gap_eV": 2.64, "gap_is_direct": false, "least_direct_gap_eV": 2.86, "density_g_per_cm3": 7.63, "volume_Å3_per_atom": 15.18, "magnetic_order": "none", "formation_energy_with_spin_orbit_eV_per_atom": -2.09, "band_gap_with_spin_orbit_eV": 2.61, "least_direct_gap_with_spin_orbit_eV": 2.82, "dimensions_of_bonding": 3, "is_polar": false, "nearest_neighbours_Å": {"Li–F": 1.81, "Hg–F": 2.26, "Tl–F": 2.51}, "neighbours": {"Li": "4 F (1 at 1.81, 2 at 1.84 and 1 at 1.87 Å), 2 Hg at 2.96 and 2.99 Å and 1 Tl at 3.25 Å [LiF₄, with angles of 99, 101 and 126°]", "Tl": "8 F at 2.51 to 3.22 Å and 1 Li at 3.25 Å [1 more F at 3.80 Å]", "Hg": "6 F at 2.26 to 2.41 Å [distorted HgF₆ trigonal prism]", "F1": "1 Li at 1.87 Å, 1 Hg at 2.31 Å and 1 Tl at 2.51 Å", "F2": "1 Li at 1.81 Å, 1 Hg at 2.26 Å and 2 Tl at 2.89 Å", "F3": "1 Li at 1.84 Å, 2 Hg at 2.30 and 2.41 Å and 1 Tl at 2.66 Å"}, "shortest_distances_of_other_pairs_Å": {"Tl–Tl": 3.56, "Hg–Hg": 3.57, "Tl–Hg": 3.77}, "lowest_mixture_of_other_formulas": [{"formula": "TlF2", "space_group": "P2_1/c", "share_of_atoms": 0.429, "formation_energy_eV_per_atom": -2.054, "structure_is_by_analogy": true}, {"formula": "HgF", "space_group": "I4/mmm", "share_of_atoms": 0.286, "formation_energy_eV_per_atom": -1.377, "structure_is_from": "the Materials Project"}, {"formula": "LiF", "space_group": "Fm-3m", "share_of_atoms": 0.286, "formation_energy_eV_per_atom": -3.201, "structure_is_from": "the Materials Project"}], "energy_above_that_mixture_meV_per_atom": 62}, "notes_on_the_results": {"notes": ["Through its 4 F, Li shares edges with 1 Tl and 2 Hg, and corners with 6 Tl and 2 Hg. Through its 8 F, Tl shares faces with 2 Tl and 1 Hg, edges with 1 Li and 3 Hg, and corners with 6 Li, 2 Tl and 3 Hg. Through its 6 F, Hg shares a face with 1 Tl, edges with 2 Li, 3 Tl and 2 Hg, and corners with 2 Li and 3 Tl.", "The crystal's strongest bonds, judged by their lengths, formed layers before its relaxation, and now form a three-dimensional network. A bond that joins them, Li–Tl, has shortened from 3.71 to 3.25 Å.", "No moments survive from a start with parallel spins.", "The band gap is indirect, from a point near k = (0.42, 0.37, 0.03) to the zone-boundary point k = (0, 0, 0.5). The least direct gap lies at the zone-boundary point k = (0, 0, 0.5). Here k is in the reciprocal axes of the conventional cell."]}, "run_times": {"relaxation_and_ground_state": ["The learned potential PET-MAD, first guess at the structure, which DFT may not use (14 atoms): 14 s on 4 vCPUs (AMD EPYC).", "Our DFT code, r²SCAN+rVV10 single point, 2 runs (14 atoms): 12 s (30 k-points) and 19 s (40 k-points, spin-polarised) on 4 vCPUs (Intel Xeon).", "Our DFT code, r²SCAN+rVV10 relaxation, 2 runs (14 atoms): 14 s (40 k-points, 9 steps) and 15 s (200 k-points, 2 steps) on 16 vCPUs (Intel Xeon).", "Our DFT code, r²SCAN+rVV10 single point with band energies, 2 runs (14 atoms, 40 k-points): 6 s (bands at 45 k-points) and 8 s (bands at 104 k-points) on 16 vCPUs (Intel Xeon).", "Our DFT code, r²SCAN+rVV10 single point with band energies (14 atoms, 40 k-points, bands at 9 k-points): 17 s on 4 vCPUs (Intel Xeon).", "Our DFT code, r²SCAN+rVV10+SOC single point with band energies (14 atoms, 30 k-points, bands at 15 k-points): 11 s on 16 vCPUs (Intel Xeon).", "Together these used 19 vCPU-minutes."]}}